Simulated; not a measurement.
{"formula": "UTe4Br5", "space_group": "P-1", "property": "refractive index and optical absorption", "method": {"name": "r²SCAN+rVV10 by independent particles, moved to HSE06's gap, without excitons, local fields, phonons or spin–orbit coupling", "program": "dft", "known_error": "We have no test on magnets, and in our tests on 54 other crystals with direct gaps over 1.2 eV, it missed the refractive index measured below the gap by 3% on average."}, "notes": ["Spin–orbit coupling, which is left out, splits a partly filled f shell, and may change the gap and this spectrum markedly.", "The onsets share the error of HSE06's gap. We have no test on such magnets, and in our tests on four magnetic dioxides of actinides HSE06 missed the measured gap by 0.3 eV on average.", "Coordinates of k are in the reciprocal axes of the conventional cell.", "The remaining notes are on the crystal's structure and ground state.", "A partly filled 5f shell has several states in r²SCAN, and a calculation can end in one that is up to 0.1 eV per atom above the lowest, with another gap and another ranking of the magnetic orders.", "The ground state's moments on uranium are the spins alone, without the orbital moments that spin–orbit coupling brings. The real moments on uranium, and their order, may be quite different, or they may vanish.", "r²SCAN puts the filled 5f levels of uranium too high and the empty ones too low, so the real gap may be much wider than r²SCAN's, as it was by 1.5 to 2 eV in our tests of three dioxides.", "With spin–orbit coupling a gap in r²SCAN+rVV10 is usually too narrow, so it needn't be nearer the real one than the gap without.", "r²SCAN+rVV10 can choose the wrong magnetic order, or give one to a crystal that really has none."], "caution": "Some of these results are doubtful; see the notes after them.", "values": {"refractive_index_at_long_wavelengths": 2.49, "electronic_permittivity": 6.18, "refractive_index_at_589_nm": 2.83, "refractive_index_at_589_nm_by_polarisation": {"nearly perpendicular to the ac plane": 2.61, "at 26° from c": 2.76, "at 11° from a": 3.1}, "birefringence_at_long_wavelengths": 0.254, "birefringence_at_589_nm": 0.49, "abbe_number": null, "onset_of_direct_absorption_at_1_per_μm_eV": 2.05, "onset_above_band_gap_eV": 0.12, "onset_of_direct_absorption_at_10_per_μm_eV": 2.76, "direct_absorption_at_589_nm_per_μm": 1.8, "efficiency_of_an_ideal_solar_cell_0.5_μm_thick_by_direct_absorption_percent": 20.2}, "structure": {"cell": {"a": 9.045, "b": 12.022, "c": 13.679, "alpha": 81.3, "beta": 75.89, "gamma": 78.96}, "sites": [["U", "2i", 0.0787, 0.283, 0.2608], ["U", "2i", 0.3748, 0.8057, 0.8042], ["Te", "2i", 0.0037, 0.7907, 0.1358], ["Te", "2i", 0.0023, 0.8511, 0.3132], ["Te", "2i", 0.2308, 0.3549, 0.7993], ["Te", "2i", 0.2283, 0.6746, 0.3857], ["Te", "2i", 0.3421, 0.3222, 0.5903], ["Te", "2i", 0.3815, 0.6057, 0.1967], ["Te", "2i", 0.4099, 0.8349, 0.3922], ["Te", "2i", 0.4626, 0.217, 0.8801], ["Br", "2i", -0.0052, 0.4875, 0.3602], ["Br", "2i", 0.0333, 0.8588, 0.8503], ["Br", "2i", 0.0394, 0.1332, 0.4322], ["Br", "2i", 0.1275, 0.4205, 0.0852], ["Br", "2i", 0.2633, 0.6693, 0.6846], ["Br", "2i", 0.291, 0.937, 0.9702], ["Br", "2i", 0.3408, 0.1144, 0.182], ["Br", "2i", 0.3595, 0.9739, 0.6453], ["Br", "2i", 0.3563, 0.3222, 0.3249], ["Br", "2i", 0.3764, 0.617, 0.9381]], "relaxed_in": "r²SCAN+rVV10", "starting_structure": "a measured one from the Crystallography Open Database"}, "ground_state": {"method": "r²SCAN+rVV10", "program": "dft", "energy_above_hull_meV_per_atom": 0, "magnetic_order": "antiferromagnetic", "kind_of_order_is_decided_in_this_method": false}, "notes_on_the_results": {"notes": ["Every transition is moved up by 0.93 eV, which makes the least direct gap 1.93 eV, as in HSE06. That is also its band gap, to within 0.02 eV.", "The transition across r²SCAN+rVV10's least direct gap, at the zone-boundary point k = (0.5, 0.5, 0.5), is forbidden or nearly so: its Kane energy 2|p|²/m is under 0.01 eV. The first transition at that point whose mean Kane energy is 1 eV or more lies 1.29 eV higher.", "The polarisations' onsets lie close together: their spread, from where one reaches 1 per μm to where all do, is 0.04 eV.", "Up to 9 eV, the mean ε₂, smoothed by 0.1 eV, has peaks of 7.0 at 3.3 eV, 7.1 at 4.6 eV and 4.8 at 7.7 eV.", "Light of 589 nm lies above the direct gap, so the index there is the real part of a complex one, which we haven't tested and which can change fast with the wavelength. The mean index rises by 0.3014 from 656 to 486 nm, for an Abbe number of 6.1, which doesn't count, since the crystal absorbs at or near those wavelengths.", "Sunlight (AM1.5G) offers 16.4 mA/cm² above the band gap of 1.92 eV, of which a film 500 nm thick on a mirror, with no reflection at its front, absorbs 13.5. With only the radiative loss of a perfect absorber with that gap, a film's efficiency would be 20.2%.", "In a magnet one shift for all transitions is crude, and those within an ion's own shell, which colour many such crystals, are missing. Local fields would lower the index and the absorption most for light polarised perpendicular to its chains. With uranium, spin–orbit coupling could lower the edge by anything from almost nothing to about 1.2 eV, and no value from this spectrum is corrected for that. If p, d or f levels of uranium and Te form a band edge, spin–orbit coupling mixes them, which can brighten a weak or forbidden transition, though not one that parity forbids. r²SCAN+rVV10 misplaces the f levels of uranium, so the transitions from or to them are unreliable.", "The remaining notes are on the crystal's structure and ground state.", "The magnetic order is undecided, since the lowest states are too close to rank with confidence.", "The gap depends on the order: in r²SCAN+rVV10 and on the same k-points, another state, with a net moment of 2.0 μB per formula unit, has a gap that is 0.05 eV narrower.", "The ground state's band edges weren't searched for again with spin–orbit coupling, so its gap with that may be too wide."]}, "run_times": {"this_property": ["HSE06 single point with band energies, 2 runs (40 atoms, 4 k-points, bands at 6 k-points, spin-polarised): 2.5 to 4.5 h each on 32 vCPUs (Intel Xeon).", "PBEsol+U single point, 2 runs (40 atoms, 4 k-points, spin-polarised): 38 s to 13 min each on 16 vCPUs (AMD EPYC).", "PBEsol+U search for the lowest filling of the orbitals (40 atoms, 4 k-points, spin-polarised, light settings): 17 min on 16 vCPUs (Intel Xeon).", "r²SCAN+rVV10 single point with independent-particle optics, with its SCF unconverged, 2 runs (40 atoms, 32 k-points, spin-polarised): 55 min (1 k-point for the optics, 114 empty bands) and 1.9 h (286 empty bands) on 16 vCPUs (Intel Xeon).", "r²SCAN+rVV10 single point with independent-particle optics, 2 runs (40 atoms, 32 k-points, spin-polarised): 71 min (1 k-point for the optics, 114 empty bands) and 3.3 h (286 empty bands, k·p interpolation between the k-points) on 32 vCPUs (Intel Xeon).", "Together these used 420 vCPU-hours."]}}